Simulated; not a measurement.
{"formula": "ThP2O7", "space_group": "Pa-3", "property": "Bader charges", "method": {"name": "r²SCAN, with Bader's analysis of the density", "program": "our DFT code", "known_error": "In our tests on over 100 crystals, our DFT code's and VASP's mean charges of an element differed by 0.01 e in the median, and by about 0.3 e at most, in perchlorates, where our DFT code's match a calculation with all the electrons."}, "notes": ["Sites are numbered by element in the order of the structure's list, and are given only where an element's atoms differ by 0.05 e or more.", "A Bader charge is not an oxidation state: in a salt it's usually smaller, and in an alloy it also counts how the atoms share the space.", "Our own script averages the atoms' charges, and gives any maximum of the density on a bond between two like atoms of a non-metal or metalloid to those atoms.", "The values leave out spin–orbit coupling.", "The remaining notes are on the crystal's structure and ground state.", "A real form can lie above another if it is made at high pressure or temperature. DFT can also misrank two forms, as r²SCAN puts rutile above anatase, and hcp Co above bcc.", "The gap in r²SCAN is typically 20 to 30% too narrow, by our tests."], "structure": {"cell": {"a": 8.983}, "sites": [["Th", "4a", 0, 0, 0], ["P", "8c", 0.3988, 0.3988, 0.3988], ["O", "4b", 0.5, 0.5, 0.5], ["O", "24d", 0.0557, 0.7392, 0.4291]], "relaxed_in": "r²SCAN", "starting_structure": "a calculated one from the Materials Project"}, "values": {"mean_charges_e": {"Th": 2.99, "P": 3.92, "O": -1.55}, "charges_of_unlike_sites_e": {"O1": -1.64, "O2": -1.53}, "mean_basin_volumes_Å3": {"Th": 18.7, "P": 2.8, "O": 18.7}}, "ground_state": {"method": "r²SCAN", "program": "our DFT code", "energy_above_hull_meV_per_atom": 19, "magnetic_order": "none"}, "notes_on_the_results": {"notes": ["The basins leave out 14% of the cell, where the density is under 0.001 electrons per bohr³.", "The remaining notes are on the crystal's structure and ground state.", "Another structure of this formula, one built by analogy with a form of UP₂O₇, in space group P2_12_12_1, lies 7 meV per atom below the crystal."]}, "run_times": {"this_property": ["Our DFT code, r²SCAN single point with Bader charges (40 atoms, 54 k-points): 22 s on 16 vCPUs (AMD EPYC)."]}}